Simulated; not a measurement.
{"formula": "PbBr2", "space_group": "Pnma", "property": "spin–orbit splittings at the band edges", "method": {"name": "r²SCAN with spin–orbit coupling", "program": "dft", "known_error": "In our tests on 11 semiconductors with no atom heavier than tellurium, r²SCAN's split-off energies were typically 5% under the measured ones (in Carrier and Wei, arXiv:cond-mat/0403409), while its gaps are usually too narrow, and its spin splittings have had only one test against measurement (Sakano et al., arXiv:1205.3005)."}, "notes": ["The bands, and so the gap, were made self-consistent with spin–orbit coupling, with no atom moved.", "The crystal has an inversion, which with time reversal keeps every level twofold, so no band's spins are split.", "Coordinates of k are in the reciprocal axes of the conventional cell.", "The remaining notes are on the crystal's structure and ground state.", "Without spin–orbit coupling, the gap in r²SCAN+rVV10 of a halide of Tl or Pb is typically about 10% too narrow.", "With spin–orbit coupling a gap in r²SCAN+rVV10 is usually too narrow, so it needn't be nearer the real one than the gap without."], "values": {"r²SCAN_gap_without_the_coupling_eV": 3.58, "r²SCAN_gap_with_the_coupling_eV": 2.91, "valence_top_at": "near k = (0.5, 0.4, 0)", "conduction_bottom_at": "Γ", "valence_spin_splitting_meV": 0, "valence_spin_splitting_coefficient_α_eV_Å": 0, "conduction_spin_splitting_meV": 0, "conduction_spin_splitting_coefficient_α_eV_Å": 0}, "measured": ["The measured band gap is 4.1 eV, below 8 K, by two-photon excitation spectroscopy, on a single crystal, taken here to be of the form with space group Pnma (Iwanaga and Hayashi, arXiv:cond-mat/0208320, 2002).", "A measured gap includes the effects of vibrations and of spin–orbit coupling, which usually narrow it, and an optical one is lower again by the exciton's binding. Where the gap is indirect, a value that isn't said to be direct or indirect may be the lowest direct gap.", "Measured: band gap 4.1 eV (8 K, two-photon excitation spectroscopy).", "Measured: optical gap 3.93 eV (8 K, two-photon excitation spectroscopy).", "Measured: optical gap 3.97 eV (8 K, polarized reflectance)."], "structure": {"cell": {"a": 8.005, "b": 4.725, "c": 9.581}, "sites": [["Pb", "4c", 0.2344, 0.25, 0.0896], ["Br", "4c", 0.0172, 0.25, 0.8384], ["Br", "4c", 0.1419, 0.25, 0.4206]], "relaxed_in": "r²SCAN+rVV10", "starting_structure": "a calculated one from the Materials Project"}, "ground_state": {"method": "r²SCAN+rVV10", "program": "dft", "energy_above_hull_meV_per_atom": 0, "magnetic_order": "none"}, "notes_on_the_results": {"notes": ["Without the coupling, neither edge is a threefold level that lies clear of the other bands, so no split-off energy is given."]}, "run_times": {"this_property": ["r²SCAN single point, 2 runs (12 atoms): 8 s (45 k-points) and 13 s (108 k-points) on 4 vCPUs (AMD EPYC).", "r²SCAN single point with band energies, 3 runs (12 atoms, 45 k-points): from 10 s to 15 s (both of those: bands at 77 k-points) on 16 vCPUs (AMD EPYC), summing to 37 s.", "r²SCAN single point with band energies (12 atoms, 45 k-points, bands at 30 k-points): 16 s on 4 vCPUs (AMD EPYC).", "r²SCAN+SOC single point with band energies (12 atoms, 45 k-points, with a search for the band edges over many further k-points): 14 s on 16 vCPUs (AMD EPYC).", "Together these used 16 vCPU-minutes."]}}